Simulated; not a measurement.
{"material": "amorphous Ge₂₅Ga₂₂Te₅₃", "nominal_atomic_percent": {"Ga": 22.0, "Ge": 25.0, "Te": 53.0}, "how_its_cells_were_made": "A learned potential (a NEP) cooled 6 melts of about 100 atoms (starting temperature 1200 K) at 0.7 K/ps, under 0.3 GPa, and another, PET-MAD, annealed them. VASP, in r²SCAN+rVV10 without spin, then relaxed each glass's atoms and volume at 0 K. The melts were cooled under a load, which was chosen to bring six trial glasses near their measured densities. So fast a quench leaves more disorder than a real glass has, and the composition may really crystallise or unmix.", "cell": "Number 2 of 6. One cell's values scatter about the glass's.", "atoms_in_the_cell": {"Ga": 22, "Ge": 25, "Te": 53}, "structure": {"method": "A learned potential's quench, last relaxed in r²SCAN+rVV10 by our DFT code.", "cubic_cell_side_angstrom": 14.564, "positions_angstrom": {"Ga": [[10.38, 2.82, 2.73], [11.39, 10.76, 2.38], [13.06, 14.33, 10.32], [7.36, 3.38, 0.4], [3.94, 7.84, 4.32], [1.38, 6.16, 7.37], [1.82, 10.72, 13.36], [14.19, 2.59, 7.59], [3.5, 4.13, 13.16], [7.4, 9.06, 10.92], [5.9, 12.08, 0.31], [2.68, 13.64, 1.81], [9.37, 5.72, 10.89], [5.32, 0.39, 13.37], [6.49, 5.66, 6.26], [6.36, 1.06, 7.07], [14.19, 11.79, 4.48], [12.21, 13.91, 1.17], [10.67, 9.08, 13.72], [12.04, 5.94, 7.29], [13.63, 9.06, 7.37], [10.4, 13.71, 4.08]], "Ge": [[8.58, 3.11, 4.48], [3.5, 12.92, 10.39], [9.46, 3.27, 7.18], [6.45, 11.87, 8.5], [13.42, 9.86, 11.22], [0.92, 5.87, 1.5], [11.81, 5.08, 14.05], [0.72, 2.6, 14.43], [0.96, 13.78, 5.08], [4.78, 11.59, 6.65], [4.27, 7.61, 0.2], [4.22, 9.1, 6.42], [0.6, 7.28, 12.17], [5.59, 11.01, 2.56], [0.09, 12.86, 8.87], [8.69, 11.1, 7.76], [6.24, 5.4, 2.83], [8.35, 9.67, 5.68], [10.64, 2.08, 9.2], [11.09, 2.73, 13.31], [6.7, 7.22, 13.82], [10.47, 12.89, 7.59], [0.36, 6.63, 5.11], [3.16, 14.48, 12.33], [3.14, 13.56, 6.4]], "Te": [[8.47, 5.73, 0.5], [6.82, 6.41, 11.23], [1.44, 0.91, 3.16], [10.95, 8.37, 1.65], [1.55, 8.01, 3.2], [1.41, 10.96, 10.76], [9.77, 12.75, 1.61], [5.1, 14.42, 1.37], [6.65, 3.58, 7.99], [12.27, 4.64, 2.1], [3.27, 6.44, 11.97], [12.22, 0.91, 3.34], [9.31, 3.06, 11.32], [11.38, 7.01, 12.04], [9.59, 5.89, 8.23], [13.14, 2.54, 10.04], [1.97, 3.63, 7.54], [12.81, 0.6, 13.36], [13.81, 11.78, 1.76], [9.39, 1.7, 0.45], [0.18, 4.38, 3.76], [13.87, 6.86, 8.93], [6.6, 8.18, 7.24], [6.44, 2.71, 2.77], [11.78, 11.29, 12.85], [10.33, 14.12, 10.08], [1.94, 2.26, 11.95], [2.95, 4.06, 1.16], [6.75, 11.8, 4.82], [12.44, 7.71, 5.33], [2.39, 0.07, 8.72], [4.36, 10.13, 13.7], [4.52, 0.91, 5.29], [7.21, 13.2, 12.92], [9.57, 9.55, 9.69], [3.06, 11.41, 3.09], [5.88, 2.95, 12.82], [9.05, 0.23, 6.12], [8.02, 9.52, 13.53], [13.68, 0.1, 6.78], [11.53, 11.42, 4.99], [12.5, 10.89, 8.85], [5.88, 8.42, 2.56], [14.27, 4.8, 13.08], [5.3, 10.36, 10.25], [12.2, 3.61, 6.17], [0.4, 8.81, 14.38], [4.27, 5.28, 4.88], [1.44, 13.32, 14.02], [8.44, 5.83, 4.45], [6.4, 14.37, 9.37], [1.03, 10.26, 6.16], [3.09, 7.84, 8.4]]}}, "density": {"method": "The volume that VASP's r²SCAN+rVV10 gave after the learned potential's quench.", "known_error": "It was about 4% under the measured density in 32 chalcogenide glasses and films.", "g_per_cm3": 5.44}, "thermal_conductivity": {"method": "Calculated by the harmonic theory of Allen and Feldman, in r²SCAN+rVV10 without spin, by our plane-wave PAW DFT code. That relaxed the cell's atoms again at its volume, to 0.003 eV/Å, and found its force constants by perturbation theory, at 420 eV and Γ. They were interpolated to 4×4×4 wavevectors. The long-ranged forces of the Born charges are left out in this cell, where the filled and empty levels at that k-point, which may be a defect's, lie within 0.5 eV, and the levels there are smeared by 0.05 eV. A mode's diffusivity sums its couplings to the others by the heat flux, and we gave that sum's delta function a Gaussian's standard deviation of 0.36 meV, which is four spacings of the lower half of the modes. The modes have Bose–Einstein statistics, and the structure is frozen at every temperature. Anharmonicity, the long free paths of sound waves, any electrons' heat and a film's interfaces are left out.", "known_error": "It usually reads low, and it failed its check on changes. For about 35 chalcogenide glasses and films at room temperature, it gave a median of about 0.75 of the measured value, and 0.6 to 1.15 for eight in ten. Most bulk selenides read about 0.7, as did Ge₂Sb₂Te₅, the best-measured film, while one laboratory's films and two Te-rich glasses mostly read high. It followed the changes among bulk Ge–Ga–Se glasses, but among like tellurides it did worse than assuming none. Other temperatures are unchecked, and many such glasses soften or crystallise below 600 K.", "at_300_k_w_per_m_k": 0.161, "along_x_y_and_z_at_300_k_w_per_m_k": [0.158, 0.176, 0.15], "by_temperature_w_per_m_k": {"100 K": 0.149, "150 K": 0.156, "200 K": 0.159, "250 K": 0.16, "300 K": 0.161, "400 K": 0.162, "500 K": 0.162, "600 K": 0.162}}, "run_times": ["r²SCAN+rVV10 relaxation, perturbation theory and Allen–Feldman sums in our DFT code (100 atoms): 4,062 s on 16 vCPUs (AMD EPYC)."]}